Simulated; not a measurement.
{"formula": "V2Zn", "space_group": "P2_1/m", "property": "electric field gradients and quadrupole couplings", "method": {"name": "r²SCAN", "program": "dft", "known_error": "In our tests on 74 crystals, none a known magnet or with a U, 83 quadrupole couplings lay typically 10% from the measured ones, but small ones can be far off, and in four salts with nearly degenerate d orbitals Fe's Mössbauer splittings were mostly 1.6 to 3 times too large."}, "notes": ["The gradients are for atoms at rest. Vzz is the tensor's principal value of largest size. A coupling is the size of eQVzz/h, for the isotope's tabulated quadrupole moment Q (Stone, IAEA, INDC(NDS)-0833, 2021). A site's number counts its element's sites in the structure's order.", "The gradients are those of the magnetic state, whose order, uneven filling of the orbitals or slight distortion can give a site a gradient or an asymmetry that the structure's symmetry forbids. Where it makes a site's atoms differ, the largest is given. An NQR line leaves out the hyperfine field of that order, which would split it.", "The remaining notes are on the crystal's structure and ground state.", "A non-collinear magnetic order, of which none was calculated, may be lower.", "r²SCAN can give a metal moments that are too large, or that the real one lacks, and can choose the wrong order.", "r²SCAN's large moments on V made several metals' volumes over 5% too large in our tests."], "caution": "Some of these results are doubtful; see the notes after them.", "values": {"sites": {"V1": {"Vzz_1e21_V_per_m2": -1.71, "asymmetry": 0.29, "Vzz_axis": "at 82° to its shortest bond (to V)", "isotope": "51V", "quadrupole_coupling_size_MHz": 2.15, "highest_NQR_line_MHz": 0.458}, "V2": {"Vzz_1e21_V_per_m2": 1.92, "asymmetry": 0.28, "Vzz_axis": "at 58° to its shortest bond (to V)", "isotope": "51V", "quadrupole_coupling_size_MHz": 2.41, "highest_NQR_line_MHz": 0.513}, "Zn": {"Vzz_1e21_V_per_m2": 3.89, "asymmetry": 0.28, "isotope": "67Zn", "quadrupole_coupling_size_MHz": 11.5, "highest_NQR_line_MHz": 3.39}}}, "structure": {"cell": {"a": 2.666, "b": 4.214, "c": 7.403, "beta": 91.89}, "sites": [["V", "2e", 0.0007, 0.25, 0.2522], ["V", "2e", 0.6654, 0.25, 0.5709], ["Zn", "2e", 0.4545, 0.25, 0.9108]], "relaxed_in": "r²SCAN", "starting_structure": "a calculated one from the Alexandria database"}, "ground_state": {"method": "r²SCAN", "program": "dft", "energy_above_hull_meV_per_atom": 21, "magnetic_order": "ferrimagnetic"}, "notes_on_the_results": {"notes": ["By Löwdin's projections, V1's d orbitals hold 4.06 electrons, and dxy + dx²−y² − (dxz + dyz)/2 − dz² is +0.05, with z along the axis of Vzz; V2's d orbitals hold 4.05 electrons, and dxy + dx²−y² − (dxz + dyz)/2 − dz² is +0.01, with z along the axis of Vzz. These counts move charge from anions to cations, so they compare only between sites with like neighbours, and to about 0.03 electron. A positive imbalance makes Vzz more positive, but uneven p orbitals, which aren't counted, often outweigh it.", "At Zn, a coarser mesh of k-points may change the gradient by up to a quarter, or by 0.04 × 10²¹ V/m² where it is small.", "The remaining notes are on the crystal's structure and ground state.", "The crystal lies 21 meV per atom above another structure of this formula, one from Alexandria in space group Fmmm."]}, "run_times": {"this_property": ["r²SCAN single point with electric field gradients, 2 runs (6 atoms, spin-polarised): 61 s (2,244 k-points) and 1.9 min (4,576 k-points) on 16 vCPUs (AMD EPYC).", "r²SCAN single point (6 atoms, 1,200 k-points, spin-polarised): 42 s on 16 vCPUs (AMD EPYC).", "Together these used 57 vCPU-minutes."]}}